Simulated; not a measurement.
{"formula": "Rh4AlSi3", "space_group": "R3", "property": "electric field gradients and quadrupole couplings", "method": {"name": "r²SCAN", "program": "dft", "known_error": "In our tests on 74 crystals, 83 quadrupole couplings of various elements lay typically 10% from the measured ones, and within 25% four times in five, though small ones can be far off."}, "notes": ["The gradients are for atoms at rest. Vzz is the tensor's principal value of largest size. A coupling is the size of eQVzz/h, for the isotope's tabulated quadrupole moment Q (Stone, IAEA, INDC(NDS)-0833, 2021). A site's number counts its element's sites in the structure's order."], "caution": "Some of these results are doubtful; see the notes after them.", "values": {"sites": {"Rh1": {"Vzz_1e21_V_per_m2": 4.66, "asymmetry": 0.0}, "Rh2": {"Vzz_1e21_V_per_m2": 4.87, "asymmetry": 0.78}, "Al": {"Vzz_1e21_V_per_m2": -1.45, "asymmetry": 0.0, "Vzz_axis": "along c (towards a neighbouring Rh)", "isotope": "27Al", "quadrupole_coupling_size_MHz": 5.14, "highest_NQR_line_MHz": 1.54}, "Si": {"Vzz_1e21_V_per_m2": -2.45, "asymmetry": 0.3}}}, "structure": {"cell": {"a": 6.642, "c": 8.218}, "sites": [["Rh", "3a", 0, 0, 0], ["Rh", "9b", 0.0217, 0.758, 0.4647], ["Al", "3a", 0, 0, 0.6929], ["Si", "9b", 0.0996, 0.3879, 0.9032]], "relaxed_in": "r²SCAN", "starting_structure": "a calculated one, made by putting other elements into a structure from the Materials Project or the Crystallography Open Database and relaxing it with the learned potential PET-OMat"}, "ground_state": {"method": "r²SCAN", "program": "dft", "energy_above_hull_meV_per_atom": 55, "magnetic_order": "none"}, "notes_on_the_results": {"notes": ["By Löwdin's projections, Al's p orbital along the axis of Vzz holds 0.79 electrons, and the two across it 0.71 each on average. These counts move charge from anions to cations, so they compare only between sites with like neighbours, and to about 0.03 electron. In our tests an imbalance of under 0.2 electron followed the gradient poorly.", "At Rh1, Rh2 and Si, a coarser mesh of k-points may change the gradient by up to a quarter, or by 0.04 × 10²¹ V/m² where it is small."]}, "run_times": {"this_property": ["r²SCAN single point with electric field gradients, 2 runs (8 atoms): 10 s (2,000 k-points) and 31 s (4,000 k-points) on 16 vCPUs (AMD EPYC).", "r²SCAN single point (8 atoms, 864 k-points): 34 s on 4 vCPUs (AMD EPYC).", "Together these used 13 vCPU-minutes."]}}